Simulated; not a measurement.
{"formula": "Ba2Mn2Sb2O", "space_group": "P6_3/mmc", "property": "magnetocrystalline anisotropy and orbital moments", "method": {"name": "r²SCAN with spin–orbit coupling, in the projected form, by second variation, without the spins' canting", "program": "dft", "known_error": "On insulators with first-row d³ or high-spin d⁵ ions in our tests, it missed the measured anisotropy by up to 0.35 meV per magnetic atom. On eight of those in the DFT code, second variation missed by up to 0.13 meV, which was half of that crystal's measured value, and gave the wrong sign for one with a tiny anisotropy. r²SCAN has no unique form for spins that can tilt. On 60 random magnets with small cells, in the DFT code but with older PAW data and coarser k-meshes, the spin–orbit part in its multicollinear form, which we trust less, differed from the projected form's by a median of 21%, and had the other sign for 6."}, "notes": ["These values belong to the calculated collinear order, which may well not be the real one, and another order would have others.", "The anisotropy is for 0 K, and includes the dipolar energy. We haven't tested the orbital moments against measurements.", "The remaining notes are on the crystal's structure and ground state.", "A non-collinear magnetic order, of which none was calculated, may be lower.", "Without a U, the gap in r²SCAN+rVV10 of a compound with moments on an open d shell can be several times too narrow.", "r²SCAN+rVV10 can choose the wrong magnetic order, or give one to a crystal that really has none."], "caution": "The crystal's structure or ground state is in some doubt; see the notes after the results.", "values": {"anisotropy_constant_MJ_per_m3": 0.32, "anisotropy_energy_meV_per_magnetic_atom": 0.19, "easy_axis": "c", "hard_axis": "[120]", "direction_is_clear_of_the_known_error": false, "orbital_moments_μB": {"spins along c": {"Mn": 0.022}, "spins along a": {"Mn": 0.013}}}, "structure": {"cell": {"a": 4.703, "c": 19.81}, "sites": [["Ba", "2a", 0, 0, 0], ["Ba", "2b", 0, 0, 0.25], ["Mn", "4f", "1/3", "2/3", 0.1506], ["Sb", "4f", "1/3", "2/3", 0.6147], ["O", "2c", "1/3", "2/3", 0.25]], "relaxed_in": "r²SCAN+rVV10", "starting_structure": "a measured one from the Crystallography Open Database"}, "ground_state": {"method": "r²SCAN+rVV10", "program": "dft", "energy_above_hull_meV_per_atom": 0, "magnetic_order": "antiferromagnetic"}, "notes_on_the_results": {"notes": ["In the calculated order, spins are opposed in all of the Mn–Mn pairs at 3.94 Å and in 2/3 at 4.70 Å. The real crystal's pattern can be another.", "Spin–orbit coupling is added to the collinear state by second variation. In r²SCAN the spin moments within atomic spheres are Mn ±3.68 μB. Without spin–orbit coupling, and on a rough k-mesh, the gap is about 1.2 eV.", "The easiest direction comes out as c. Spins along a cost 0.187 meV per magnetic atom more, and along [120], the hardest, 0.252. The barrier between the first two is K = 0.316 MJ/m³, to within about 0.001 from the k-points and their smearing. In our tests on insulators semilocal functionals have missed by as much as this K, so which direction is easiest is in some doubt. The order has less symmetry than the crystal, and this is for the domain whose spins are reversed by the shortest step along [110] and kept by that along a.", "In meV per magnetic atom, the energy along a less that along c is made of +0.208 from spin–orbit coupling in second variation and −0.021 from the dipolar fields between the atoms (without a sample's shape). Half the change in each element's spin–orbit energy is Ba −0.014, Mn +0.130, Sb +0.103, O −0.013. That splits what two elements cause together equally between them, and would add up to the first part if second order were exact.", "Orbital moments are means over a site's atoms, projected on orthogonalised (Löwdin) atomic orbitals, in second variation, and positive where parallel to the atom's spin.", "The dipolar part is summed over the spin density of the run without spin–orbit coupling. It leaves out each atom's field on itself, taking an atom to be all the points that lie nearest to it. With touching spheres as the atoms, it would be −0.033 meV per magnetic atom, in place of −0.021.", "In its projected form, r²SCAN sees the spin density only along the direction that is being tested, so a tilt of the spins away from that direction has no exchange field. Symmetry lets the spins cant when they lie along some of these directions. The projected form leaves out the energy of that canting, which can exceed the whole anisotropy, and reverse its sign. Second variation in the multicollinear form, which includes canting but can also give an ion a false anisotropy, above all one of spin ½, would make the whole energy along a less that along c +0.199 meV per magnetic atom, in place of +0.187.", "The finest k-mesh has 144 points, with a smearing of 0.05 eV. The directions are compared by their free energies at that smearing. The PAW data and the cutoff, of 594 eV, are the defaults of the DFT code.", "The remaining notes are on the crystal's structure and ground state.", "In its magnetic order, a distortion strains the crystal by up to 0.4% and shifts atoms by up to 0.02 Å, which is averaged out in the structure that is given."]}, "run_times": {"this_property": ["r²SCAN single point (28 atoms, 18 k-points, spin-polarised): 26 s on 8 vCPUs (Intel Xeon).", "NumPy and SciPy, dipolar sum over the spin density: 19 s on 8 vCPUs (Intel Xeon).", "r²SCAN single point with force-theorem magnetic anisotropy, continued from the converged state, 3 runs (28 atoms, 18 k-points, spin-polarised): from 96 s to 8.1 min (144-point k-mesh for the non-self-consistent bands) on 8 vCPUs (Intel Xeon), summing to 15 min.", "Together these used 2.1 vCPU-hours."]}}